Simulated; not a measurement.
{"material": "amorphous Mg₀.₆Lu₀.₄O₁.₀₃N₀.₁₁ on Ge", "family": "amorphous insulators on silicon, germanium and other cubic channels", "design": {"channel": "Ge", "host": "Mg", "guest": "Lu", "share": 0.4, "nitrogen": 0.1}, "what": "one periodic stack of amorphous Mg₀.₆Lu₀.₄O₁.₀₃N₀.₁₁ and Ge(001), with two interfaces", "formula": "Lu27Mg40Ge88N9O83", "method": "A stack is periodic, with two abrupt interfaces on Ge(001), and has no native oxide, interlayer, hydrogen or fixed charge. The insulator has just enough extra anions to take the electrons of the faces' cut bonds. The insulator was melted and quenched between the faces by the learned potential PET-MAD, with every mass set to 25 u, under restraints that keep the channel whole, its back bonds free of anions, the anions apart and the film unpolarised. Then r²SCAN relaxed it for up to about eight steps at one k-point, with the channel's inner planes held, and lined up the two sides by the potentials at their atoms. The insulator's edges are medians over 6 cells of the glass alone, which PET-MAD quenched and r²SCAN relaxed. They are from PBE0 with 1/ε∞ of exact exchange, in one snapshot of PET-MAD's zero-point and 300 K vibrations. The channel's edges are HSE06's at r²SCAN's lattice, with the valence edge raised as spin–orbit coupling raises r²SCAN's. The code is our DFT code, but for the channel's lattice and spin–orbit shift and the glass's ε∞, which are VASP's.", "check_against_measurements": {"summary": "This method failed its check, against internal photoemission from one group on 12 channels and photoemission from seven groups on silicon. Between channels, a change in the insulator's conduction edge over the channel's valence edge was 0.68 eV off (root mean square), where 0.5 was allowed and predicting no change gives 0.70. A change of insulator was 0.69 eV off for electrons, against 0.64, and 0.87 for holes, against 0.92. Without silica, both were about twice as far off as predicting no change. Against internal photoemission, the conduction edges of insulators other than silica lay 0.5 eV too low on silicon, on average, and 0.5 eV too high on germanium. Barriers for holes were 0.7 eV too high on average, and Al₂O₃'s and HfO₂'s on silicon 0.9 to 2.3 eV too high. Nine of the alloy channels weren't compared, SiGe among them. The channel's gap, which the barrier for electrons subtracts, is unchecked, as are the density, the permittivity and the bonds.", "properties": {}}, "caveats": ["The potential feels no long-range field, and it sets where the ions near the interface end up, and so the interface's dipole. Melting eight pairs again in r²SCAN moved their mean barriers by up to 0.7 eV, and the standard errors leave that out.", "A stack has a gap if r²SCAN gives it over 0.3 eV at its one k-point. The others are averaged in, and the mean is unsound if they are the majority.", "By our own rule, a cell is partly crystallised if its cations' strongest Bragg peak is over half a perfect crystal's. Glassy ones have 0.15 to 0.4 of it, and some lie between.", "The hybrid's gaps of these glasses can miss those of real films by about 2 eV either way. Silica's is 9.9 eV against a measured 8.9 (Afanas'ev and Stesmans, 2000)."], "this_stack": {"electron_barrier_ev": 2.511, "hole_barrier_ev": 1.427, "r2scan_gap_at_one_k_point_ev": 0.201}, "mean_of_all_stacks": {"electron_barrier_ev": 2.326, "hole_barrier_ev": 1.612, "percent_with_a_gap": 50.0}, "partly_crystallised": false, "strongest_bragg_peak_of_the_cations": 0.19, "mean_atom_of_the_channel_faces": {"bonds_to_insulator_anions": 1.875, "bonds_to_insulator_cations": 0.125, "bonds_along_the_face": 0.125, "share_with_under_four_bonds": 0.125}, "largest_force_left_ev_angstrom": 0.423, "quench_ps": 13.8, "structure_from_learned_potential": {"lattice_angstrom": [[11.361, 0.0, 0.0], [0.0, 11.361, 0.0], [0.0, 0.0, 32.629]], "sites_fractional": [["Ge", 0.0225, 0.0409, 0.4323], ["Ge", 0.2253, 0.2468, 0.4401], ["Ge", 0.9561, 0.4458, 0.4315], ["Ge", 0.2503, 0.7987, 0.4497], ["Ge", 0.4713, 0.9746, 0.4216], ["Ge", 0.7958, 0.2833, 0.4381], ["Ge", 0.5282, 0.5293, 0.4449], ["Ge", 0.7695, 0.7322, 0.4312], ["Ge", 0.1252, 0.3754, 0.3906], ["Ge", 0.3666, 0.1398, 0.392], ["Ge", 0.1272, 0.8821, 0.3935], ["Ge", 0.3694, 0.6391, 0.4023], ["Ge", 0.6285, 0.3786, 0.3983], ["Ge", 0.8774, 0.1378, 0.3893], ["Ge", 0.6407, 0.874, 0.3921], ["Ge", 0.8831, 0.6083, 0.3866], ["Ge", 0.0042, 0.2543, 0.346], ["Ge", 0.2506, 0.0023, 0.3483], ["Ge", 0.0054, 0.7516, 0.3494], ["Ge", 0.2564, 0.5089, 0.352], ["Ge", 0.5047, 0.2552, 0.3507], ["Ge", 0.7543, 0.0055, 0.3484], ["Ge", 0.499, 0.748, 0.3515], ["Ge", 0.7445, 0.494, 0.3474], ["Ge", 0.125, 0.125, 0.3047], ["Ge", 0.375, 0.375, 0.3047], ["Ge", 0.125, 0.625, 0.3047], ["Ge", 0.375, 0.875, 0.3047], ["Ge", 0.625, 0.125, 0.3047], ["Ge", 0.875, 0.375, 0.3047], ["Ge", 0.625, 0.625, 0.3047], ["Ge", 0.875, 0.875, 0.3047], ["Ge", 0.0, 0.0, 0.2611], ["Ge", 0.25, 0.25, 0.2611], ["Ge", 0.0, 0.5, 0.2611], ["Ge", 0.25, 0.75, 0.2611], ["Ge", 0.5, 0.0, 0.2611], ["Ge", 0.75, 0.25, 0.2611], ["Ge", 0.5, 0.5, 0.2611], ["Ge", 0.75, 0.75, 0.2611], ["Ge", 0.125, 0.375, 0.2176], ["Ge", 0.375, 0.125, 0.2176], ["Ge", 0.125, 0.875, 0.2176], ["Ge", 0.375, 0.625, 0.2176], ["Ge", 0.625, 0.375, 0.2176], ["Ge", 0.875, 0.125, 0.2176], ["Ge", 0.625, 0.875, 0.2176], ["Ge", 0.875, 0.625, 0.2176], ["Ge", 0.0, 0.25, 0.1741], ["Ge", 0.25, 0.0, 0.1741], ["Ge", 0.0, 0.75, 0.1741], ["Ge", 0.25, 0.5, 0.1741], ["Ge", 0.5, 0.25, 0.1741], ["Ge", 0.75, 0.0, 0.1741], ["Ge", 0.5, 0.75, 0.1741], ["Ge", 0.75, 0.5, 0.1741], ["Ge", 0.125, 0.125, 0.1306], ["Ge", 0.375, 0.375, 0.1306], ["Ge", 0.125, 0.625, 0.1306], ["Ge", 0.375, 0.875, 0.1306], ["Ge", 0.625, 0.125, 0.1306], ["Ge", 0.875, 0.375, 0.1306], ["Ge", 0.625, 0.625, 0.1306], ["Ge", 0.875, 0.875, 0.1306], ["Ge", 0.0098, 0.9967, 0.0837], ["Ge", 0.2467, 0.25, 0.0864], ["Ge", 0.0064, 0.4943, 0.0857], ["Ge", 0.2513, 0.7465, 0.0842], ["Ge", 0.4999, 0.002, 0.0873], ["Ge", 0.7575, 0.2414, 0.0863], ["Ge", 0.5021, 0.5045, 0.0858], ["Ge", 0.7478, 0.7477, 0.0885], ["Ge", 0.1162, 0.3576, 0.0388], ["Ge", 0.3689, 0.1188, 0.0441], ["Ge", 0.1287, 0.8656, 0.0372], ["Ge", 0.3795, 0.6278, 0.0379], ["Ge", 0.6319, 0.3729, 0.0469], ["Ge", 0.8895, 0.1239, 0.0381], ["Ge", 0.6262, 0.8744, 0.0461], ["Ge", 0.8724, 0.6228, 0.0468], ["Ge", 0.966, 0.2587, 0.9796], ["Ge", 0.2729, 0.9789, 0.995], ["Ge", 0.9766, 0.7465, 0.9985], ["Ge", 0.2662, 0.477, 0.9991], ["Ge", 0.4819, 0.2692, 0.0083], ["Ge", 0.78, 0.9632, 0.0042], ["Ge", 0.4911, 0.7818, 0.9961], ["Ge", 0.7696, 0.4815, 0.0025], ["Mg", 0.9303, 0.1505, 0.688], ["O", 0.0943, 0.8908, 0.8039], ["Mg", 0.6211, 0.6424, 0.5143], ["Mg", 0.7852, 0.3861, 0.9159], ["O", 0.2575, 0.0489, 0.6213], ["O", 0.8265, 0.9829, 0.7679], ["O", 0.5204, 0.7049, 0.8594], ["O", 0.9801, 0.8797, 0.5543], ["Lu", 0.4325, 0.1281, 0.5972], ["O", 0.0058, 0.6083, 0.5544], ["O", 0.6153, 0.0965, 0.7081], ["O", 0.4669, 0.2703, 0.7309], ["O", 0.3798, 0.8229, 0.7903], ["Mg", 0.9722, 0.4551, 0.5811], ["Mg", 0.6875, 0.0842, 0.7641], ["O", 0.271, 0.726, 0.5852], ["Lu", 0.6803, 0.1484, 0.5398], ["Mg", 0.1294, 0.4007, 0.5121], ["O", 0.0158, 0.236, 0.645], ["Lu", 0.4669, 0.8651, 0.8976], ["O", 0.8617, 0.8436, 0.977], ["O", 0.4376, 0.0363, 0.8652], ["Mg", 0.4379, 0.6778, 0.5766], ["Mg", 0.6939, 0.7468, 0.6525], ["Mg", 0.3545, 0.305, 0.6838], ["Mg", 0.3535, 0.7132, 0.8337], ["Mg", 0.9171, 0.6676, 0.9048], ["O", 0.7625, 0.6823, 0.5475], ["Mg", 0.8628, 0.2482, 0.6136], ["O", 0.6594, 0.2546, 0.8926], ["O", 0.9424, 0.7726, 0.7344], ["Mg", 0.9845, 0.9334, 0.7586], ["N", 0.1644, 0.7853, 0.4946], ["O", 0.0469, 0.7478, 0.8748], ["Mg", 0.1932, 0.6745, 0.8948], ["Mg", 0.7787, 0.8113, 0.7515], ["O", 0.7778, 0.2103, 0.6638], ["Lu", 0.9829, 0.2022, 0.8791], ["O", 0.0578, 0.861, 0.626], ["O", 0.0481, 0.4969, 0.6334], ["Lu", 0.5878, 0.5674, 0.737], ["O", 0.8608, 0.2284, 0.9362], ["Lu", 0.1585, 0.2159, 0.6012], ["O", 0.9468, 0.0223, 0.8703], ["O", 0.2143, 0.5211, 0.948], ["O", 0.9913, 0.485, 0.4828], ["N", 0.1814, 0.6548, 0.7622], ["O", 0.4441, 0.5075, 0.5915], ["O", 0.6712, 0.847, 0.7001], ["Mg", 0.677, 0.2964, 0.8244], ["O", 0.4982, 0.4856, 0.906], ["Lu", 0.5036, 0.5048, 0.8407], ["O", 0.8737, 0.7466, 0.4708], ["O", 0.3808, 0.3731, 0.9839], ["O", 0.6103, 0.9911, 0.52], ["Mg", 0.4233, 0.9743, 0.81], ["O", 0.3507, 0.9106, 0.7019], ["O", 0.496, 0.2703, 0.6463], ["O", 0.7927, 0.2271, 0.4897], ["O", 0.3513, 0.0068, 0.5455], ["Mg", 0.615, 0.611, 0.9194], ["Mg", 0.9234, 0.9773, 0.6038], ["Mg", 0.3085, 0.5732, 0.7262], ["O", 0.1032, 0.9482, 0.7163], ["Mg", 0.2584, 0.1381, 0.5201], ["Lu", 0.6392, 0.866, 0.5702], ["Mg", 0.7023, 0.1614, 0.9426], ["N", 0.1166, 0.1425, 0.4611], ["N", 0.282, 0.5604, 0.8557], ["Lu", 0.9017, 0.3495, 0.7658], ["Lu", 0.1204, 0.9344, 0.8668], ["N", 0.2376, 0.3955, 0.7312], ["O", 0.8384, 0.7854, 0.8175], ["O", 0.7289, 0.2925, 0.7598], ["Lu", 0.183, 0.9133, 0.5762], ["O", 0.81, 0.4106, 0.6031], ["Mg", 0.4539, 0.9126, 0.5122], ["Mg", 0.9915, 0.8505, 0.4967], ["O", 0.2375, 0.3162, 0.8084], ["O", 0.5574, 0.273, 0.5622], ["O", 0.464, 0.6851, 0.7156], ["Mg", 0.5979, 0.0986, 0.8668], ["Lu", 0.8022, 0.9642, 0.8352], ["Lu", 0.2236, 0.8376, 0.7554], ["O", 0.6515, 0.7058, 0.7735], ["Mg", 0.9835, 0.8527, 0.68], ["Mg", 0.8912, 0.6142, 0.5097], ["N", 0.6537, 0.4779, 0.6792], ["O", 0.3431, 0.2862, 0.9043], ["O", 0.5408, 0.7583, 0.6201], ["Lu", 0.3324, 0.199, 0.8463], ["O", 0.6596, 0.6392, 0.4542], ["Lu", 0.6352, 0.2842, 0.7001], ["Mg", 0.3236, 0.4597, 0.9057], ["O", 0.0752, 0.2903, 0.9393], ["Lu", 0.1904, 0.2131, 0.755], ["O", 0.5551, 0.2185, 0.9648], ["O", 0.2828, 0.622, 0.6685], ["Lu", 0.9135, 0.7357, 0.5913], ["Mg", 0.5287, 0.8186, 0.7503], ["Mg", 0.0026, 0.7322, 0.8158], ["Mg", 0.8766, 0.4804, 0.842], ["Lu", 0.839, 0.5002, 0.6615], ["Mg", 0.0124, 0.6163, 0.7412], ["Lu", 0.3949, 0.3935, 0.5346], ["O", 0.2876, 0.8206, 0.8798], ["O", 0.908, 0.4101, 0.9838], ["O", 0.1153, 0.084, 0.5536], ["O", 0.6993, 0.4872, 0.836], ["O", 0.9383, 0.9999, 0.4758], ["Mg", 0.0373, 0.4803, 0.9447], ["Mg", 0.5116, 0.3185, 0.918], ["Lu", 0.587, 0.4032, 0.6137], ["O", 0.7535, 0.7015, 0.8967], ["Mg", 0.724, 0.8488, 0.9269], ["O", 0.5979, 0.0324, 0.6041], ["Mg", 0.6949, 0.6998, 0.8358], ["O", 0.1608, 0.1313, 0.8725], ["Mg", 0.3969, 0.3541, 0.7746], ["O", 0.4905, 0.3128, 0.8273], ["O", 0.9227, 0.4891, 0.8984], ["O", 0.4466, 0.516, 0.7757], ["Lu", 0.971, 0.1483, 0.5199], ["O", 0.0111, 0.6574, 0.956], ["O", 0.3215, 0.0942, 0.7851], ["O", 0.5667, 0.7609, 0.948], ["O", 0.5146, 0.7637, 0.5339], ["O", 0.2415, 0.3547, 0.6404], ["N", 0.2765, 0.3073, 0.4869], ["O", 0.8507, 0.6761, 0.6508], ["O", 0.2322, 0.4987, 0.546], ["O", 0.5474, 0.9806, 0.7717], ["O", 0.6531, 0.9351, 0.8798], ["O", 0.9843, 0.5424, 0.8003], ["Mg", 0.2174, 0.0071, 0.6772], ["N", 0.5142, 0.5015, 0.4971], ["Lu", 0.397, 0.7641, 0.6634], ["O", 0.0103, 0.2303, 0.7344], ["O", 0.8945, 0.9991, 0.6665], ["O", 0.2736, 0.1546, 0.7006], ["Lu", 0.0955, 0.3789, 0.6829], ["O", 0.7047, 0.4962, 0.9539], ["O", 0.2074, 0.0414, 0.9528], ["Lu", 0.2391, 0.5308, 0.6148], ["O", 0.7017, 0.1229, 0.8224], ["O", 0.9464, 0.4704, 0.7157], ["Lu", 0.4371, 0.0797, 0.7285], ["Mg", 0.2176, 0.1932, 0.9283], ["O", 0.7091, 0.0003, 0.9581], ["O", 0.8482, 0.1213, 0.572], ["Mg", 0.1715, 0.6573, 0.5375], ["Lu", 0.1799, 0.4997, 0.8028], ["O", 0.3135, 0.243, 0.5663], ["O", 0.9093, 0.3096, 0.8314], ["O", 0.3902, 0.8868, 0.9712], ["N", 0.3842, 0.8906, 0.4551], ["O", 0.0341, 0.3123, 0.5537], ["Lu", 0.7067, 0.0094, 0.6608], ["O", 0.7795, 0.869, 0.6124]]}, "structure_after_r2scan": {"lattice_angstrom": [[11.361, 0.0, 0.0], [0.0, 11.361, 0.0], [0.0, 0.0, 32.629]], "sites_fractional": [["Ge", 0.0194, 0.0423, 0.4362], ["Ge", 0.2227, 0.2509, 0.4416], ["Ge", 0.9606, 0.4484, 0.4296], ["Ge", 0.241, 0.8039, 0.4506], ["Ge", 0.4686, 0.9728, 0.4212], ["Ge", 0.7987, 0.2901, 0.4364], ["Ge", 0.5318, 0.5301, 0.4426], ["Ge", 0.7656, 0.7327, 0.4348], ["Ge", 0.1269, 0.3739, 0.39], ["Ge", 0.3647, 0.141, 0.3934], ["Ge", 0.1206, 0.8842, 0.3924], ["Ge", 0.3701, 0.6374, 0.3993], ["Ge", 0.63, 0.3777, 0.3951], ["Ge", 0.8759, 0.1355, 0.3894], ["Ge", 0.6424, 0.8749, 0.394], ["Ge", 0.8797, 0.6136, 0.3887], ["Ge", 0.0038, 0.2529, 0.3462], ["Ge", 0.2514, 0.0022, 0.3489], ["Ge", 0.0026, 0.7498, 0.3489], ["Ge", 0.2551, 0.5076, 0.3504], ["Ge", 0.5015, 0.2532, 0.35], ["Ge", 0.7533, 0.0039, 0.3484], ["Ge", 0.5002, 0.7496, 0.3514], ["Ge", 0.7471, 0.4974, 0.3471], ["Ge", 0.125, 0.125, 0.3047], ["Ge", 0.375, 0.375, 0.3047], ["Ge", 0.125, 0.625, 0.3047], ["Ge", 0.375, 0.875, 0.3047], ["Ge", 0.625, 0.125, 0.3047], ["Ge", 0.875, 0.375, 0.3047], ["Ge", 0.625, 0.625, 0.3047], ["Ge", 0.875, 0.875, 0.3047], ["Ge", 0.0, 0.0, 0.2611], ["Ge", 0.25, 0.25, 0.2611], ["Ge", 0.0, 0.5, 0.2611], ["Ge", 0.25, 0.75, 0.2611], ["Ge", 0.5, 0.0, 0.2611], ["Ge", 0.75, 0.25, 0.2611], ["Ge", 0.5, 0.5, 0.2611], ["Ge", 0.75, 0.75, 0.2611], ["Ge", 0.125, 0.375, 0.2176], ["Ge", 0.375, 0.125, 0.2176], ["Ge", 0.125, 0.875, 0.2176], ["Ge", 0.375, 0.625, 0.2176], ["Ge", 0.625, 0.375, 0.2176], ["Ge", 0.875, 0.125, 0.2176], ["Ge", 0.625, 0.875, 0.2176], ["Ge", 0.875, 0.625, 0.2176], ["Ge", 0.0, 0.25, 0.1741], ["Ge", 0.25, 0.0, 0.1741], ["Ge", 0.0, 0.75, 0.1741], ["Ge", 0.25, 0.5, 0.1741], ["Ge", 0.5, 0.25, 0.1741], ["Ge", 0.75, 0.0, 0.1741], ["Ge", 0.5, 0.75, 0.1741], ["Ge", 0.75, 0.5, 0.1741], ["Ge", 0.125, 0.125, 0.1306], ["Ge", 0.375, 0.375, 0.1306], ["Ge", 0.125, 0.625, 0.1306], ["Ge", 0.375, 0.875, 0.1306], ["Ge", 0.625, 0.125, 0.1306], ["Ge", 0.875, 0.375, 0.1306], ["Ge", 0.625, 0.625, 0.1306], ["Ge", 0.875, 0.875, 0.1306], ["Ge", 0.0065, 0.9995, 0.0841], ["Ge", 0.2438, 0.2524, 0.0875], ["Ge", 0.0034, 0.4947, 0.086], ["Ge", 0.2499, 0.7464, 0.0853], ["Ge", 0.4993, 0.0015, 0.0882], ["Ge", 0.7536, 0.2458, 0.0864], ["Ge", 0.4988, 0.5069, 0.0862], ["Ge", 0.7454, 0.7489, 0.0887], ["Ge", 0.1061, 0.3515, 0.0402], ["Ge", 0.3646, 0.1178, 0.0466], ["Ge", 0.1224, 0.8634, 0.0395], ["Ge", 0.3715, 0.625, 0.0377], ["Ge", 0.625, 0.374, 0.0469], ["Ge", 0.8811, 0.1254, 0.0379], ["Ge", 0.62, 0.8725, 0.0457], ["Ge", 0.865, 0.6201, 0.0466], ["Ge", 0.9379, 0.2601, 0.9777], ["Ge", 0.2628, 0.9803, 0.9993], ["Ge", 0.9697, 0.7468, 1.0], ["Ge", 0.2547, 0.4683, 0.0022], ["Ge", 0.4745, 0.2659, 0.0103], ["Ge", 0.7717, 0.9642, 0.0044], ["Ge", 0.4785, 0.7838, 0.9968], ["Ge", 0.756, 0.484, 0.001], ["Mg", 0.9301, 0.1348, 0.6911], ["O", 0.0699, 0.8977, 0.8052], ["Mg", 0.6106, 0.6258, 0.5186], ["Mg", 0.7466, 0.3943, 0.9075], ["O", 0.2592, 0.0721, 0.6222], ["O", 0.7986, 0.9827, 0.7675], ["O", 0.495, 0.7078, 0.8598], ["O", 0.9882, 0.862, 0.5625], ["Lu", 0.427, 0.1472, 0.6001], ["O", 0.008, 0.6017, 0.5567], ["O", 0.5913, 0.1022, 0.7092], ["O", 0.4488, 0.277, 0.73], ["O", 0.3491, 0.8248, 0.7899], ["Mg", 0.9416, 0.4488, 0.5801], ["Mg", 0.6544, 0.0694, 0.7633], ["O", 0.2599, 0.7318, 0.5904], ["Lu", 0.6737, 0.1578, 0.5364], ["Mg", 0.1327, 0.4123, 0.5149], ["O", 0.0066, 0.2295, 0.6472], ["Lu", 0.4397, 0.8654, 0.8966], ["O", 0.8579, 0.8471, 0.9797], ["O", 0.4068, 0.0378, 0.8645], ["Mg", 0.4239, 0.679, 0.5781], ["Mg", 0.6509, 0.7251, 0.6575], ["Mg", 0.3353, 0.3145, 0.6832], ["Mg", 0.3244, 0.7097, 0.8313], ["Mg", 0.8955, 0.6714, 0.9071], ["O", 0.7661, 0.6236, 0.5446], ["Mg", 0.8473, 0.2358, 0.6201], ["O", 0.6284, 0.2541, 0.8912], ["O", 0.9303, 0.7848, 0.733], ["Mg", 0.9587, 0.942, 0.7618], ["N", 0.159, 0.7892, 0.4955], ["O", 0.0197, 0.7523, 0.8751], ["Mg", 0.1665, 0.6786, 0.8935], ["Mg", 0.759, 0.8084, 0.7512], ["O", 0.7695, 0.2056, 0.6724], ["Lu", 0.961, 0.2102, 0.8784], ["O", 0.101, 0.8955, 0.6402], ["O", 0.01, 0.4924, 0.6344], ["Lu", 0.5631, 0.562, 0.7371], ["O", 0.8343, 0.2383, 0.9349], ["Lu", 0.1494, 0.2246, 0.6024], ["O", 0.9179, 0.0318, 0.8691], ["O", 0.1961, 0.51, 0.9529], ["O", 1.0, 0.4837, 0.4807], ["N", 0.1569, 0.6635, 0.7659], ["O", 0.4741, 0.5182, 0.5826], ["O", 0.6561, 0.8451, 0.7008], ["Mg", 0.6646, 0.3028, 0.8237], ["O", 0.4713, 0.4861, 0.9086], ["Lu", 0.4763, 0.5031, 0.8429], ["O", 0.8693, 0.7481, 0.475], ["O", 0.3715, 0.3681, 0.987], ["O", 0.5904, 0.002, 0.5227], ["Mg", 0.3935, 0.9762, 0.8092], ["O", 0.3157, 0.9135, 0.7035], ["O", 0.4809, 0.2812, 0.6464], ["O", 0.7903, 0.236, 0.4877], ["O", 0.3402, 0.0013, 0.5462], ["Mg", 0.5943, 0.6123, 0.9179], ["Mg", 0.9007, 0.9771, 0.5983], ["Mg", 0.2809, 0.5775, 0.7279], ["O", 0.0671, 0.9951, 0.7207], ["Mg", 0.2518, 0.1396, 0.522], ["Lu", 0.5955, 0.8876, 0.5773], ["Mg", 0.682, 0.1593, 0.9392], ["N", 0.1158, 0.1438, 0.4623], ["N", 0.2552, 0.5581, 0.8568], ["Lu", 0.8789, 0.3686, 0.7665], ["Lu", 0.0926, 0.9365, 0.8676], ["N", 0.2156, 0.3986, 0.736], ["O", 0.8148, 0.7903, 0.8167], ["O", 0.6957, 0.3516, 0.762], ["Lu", 0.1818, 0.9248, 0.5814], ["O", 0.7904, 0.3951, 0.6061], ["Mg", 0.4422, 0.909, 0.5112], ["Mg", 0.9878, 0.8534, 0.5025], ["O", 0.1743, 0.3058, 0.8136], ["O", 0.5499, 0.2723, 0.5623], ["O", 0.4383, 0.6826, 0.712], ["Mg", 0.5647, 0.1069, 0.863], ["Lu", 0.7744, 0.9693, 0.8351], ["Lu", 0.1958, 0.846, 0.7557], ["O", 0.6286, 0.7016, 0.7732], ["Mg", 0.9789, 0.8738, 0.681], ["Mg", 0.8998, 0.6019, 0.5074], ["N", 0.6344, 0.488, 0.6777], ["O", 0.3175, 0.2856, 0.9059], ["O", 0.5067, 0.7689, 0.624], ["Lu", 0.2981, 0.2037, 0.8464], ["O", 0.6499, 0.6438, 0.4557], ["Lu", 0.6185, 0.2924, 0.7011], ["Mg", 0.2969, 0.4595, 0.9069], ["O", 0.0519, 0.2883, 0.9404], ["Lu", 0.16, 0.21, 0.7553], ["O", 0.5412, 0.2162, 0.9655], ["O", 0.2352, 0.6227, 0.671], ["Lu", 0.8721, 0.7203, 0.5862], ["Mg", 0.5001, 0.814, 0.7486], ["Mg", 0.9816, 0.7344, 0.8155], ["Mg", 0.8547, 0.4891, 0.8441], ["Lu", 0.8222, 0.5034, 0.6619], ["Mg", 0.9974, 0.6269, 0.7396], ["Lu", 0.3949, 0.3978, 0.5362], ["O", 0.2607, 0.8227, 0.8798], ["O", 0.8967, 0.4129, 0.9873], ["O", 0.1029, 0.0875, 0.5554], ["O", 0.6759, 0.4888, 0.8498], ["O", 0.9371, 0.0025, 0.4802], ["Mg", 0.019, 0.4805, 0.9459], ["Mg", 0.4837, 0.3176, 0.9206], ["Lu", 0.5877, 0.4067, 0.6128], ["O", 0.7331, 0.7096, 0.8971], ["Mg", 0.6973, 0.8546, 0.9258], ["O", 0.5807, 0.0423, 0.6128], ["Mg", 0.6699, 0.7047, 0.8361], ["O", 0.1359, 0.1263, 0.877], ["Mg", 0.3751, 0.3593, 0.7727], ["O", 0.4531, 0.3164, 0.8275], ["O", 0.9052, 0.4943, 0.9], ["O", 0.4204, 0.5236, 0.7783], ["Lu", 0.9673, 0.1637, 0.521], ["O", 0.0017, 0.6619, 0.9562], ["O", 0.299, 0.1017, 0.7849], ["O", 0.5466, 0.7633, 0.9477], ["O", 0.5092, 0.7614, 0.5353], ["O", 0.2199, 0.372, 0.6409], ["N", 0.2704, 0.3116, 0.4884], ["O", 0.8148, 0.6765, 0.6458], ["O", 0.2381, 0.5117, 0.5484], ["O", 0.5163, 0.9747, 0.7703], ["O", 0.6264, 0.9452, 0.8798], ["O", 0.9565, 0.5422, 0.7999], ["Mg", 0.189, 0.0167, 0.6745], ["N", 0.5135, 0.4866, 0.4927], ["Lu", 0.3463, 0.7677, 0.6616], ["O", 0.9825, 0.2441, 0.7354], ["O", 0.8771, 0.9962, 0.6591], ["O", 0.2503, 0.1654, 0.7], ["Lu", 0.0741, 0.3778, 0.6856], ["O", 0.6891, 0.4989, 0.953], ["O", 0.1917, 0.0466, 0.9593], ["Lu", 0.1843, 0.5437, 0.6158], ["O", 0.6721, 0.1284, 0.8187], ["O", 0.9296, 0.4832, 0.7161], ["Lu", 0.4091, 0.085, 0.7271], ["Mg", 0.1951, 0.1913, 0.9308], ["O", 0.7029, 0.0016, 0.9582], ["O", 0.8383, 0.128, 0.5705], ["Mg", 0.1674, 0.6681, 0.5399], ["Lu", 0.153, 0.496, 0.8027], ["O", 0.3038, 0.2517, 0.5662], ["O", 0.8642, 0.3162, 0.8338], ["O", 0.3754, 0.8886, 0.9739], ["N", 0.3804, 0.884, 0.4527], ["O", 0.0304, 0.3211, 0.5535], ["Lu", 0.6899, 0.0086, 0.6653], ["O", 0.7612, 0.8695, 0.5993]]}, "definitions": "The barrier for holes is the channel's valence edge less the insulator's, and that for electrons is the insulator's conduction edge less the channel's. By our own rule, the glass's valence edge passes over one filled level for every 20 anions, which in oxides usually puts it 0.2 to 0.7 eV under the highest, and with nitrogen can put it further. Its conduction edge passes over up to as many empty levels that are spread over fewer than ten atoms.", "run_times": ["r²SCAN and HSE06 on the channel's crystal in our DFT code (8 atoms): 44 s on 16 vCPUs (Intel Xeon).", "melt, quench and vibrations of the glass with PET-MAD, 6 runs (118 atoms): 1,874 to 3,359 s each on 4 vCPUs (AMD EPYC, Intel Xeon).", "r²SCAN relaxation of the glass in our DFT code, 6 runs (118 atoms): 185 to 870 s each on 16 vCPUs (AMD EPYC, Intel Xeon).", "levels of the glass in our DFT code, once with HSE06 and twice with dielectric-dependent PBE0, 6 runs (118 atoms): 615 to 1,138 s each on 16 vCPUs (AMD EPYC, Intel Xeon).", "melt and quench of the insulator on the channel with PET-MAD, 10 runs (247 atoms): 731 to 3,007 s each on 16 vCPUs (AMD EPYC, Intel Xeon).", "r²SCAN relaxation of the stack in our DFT code, 10 runs (247 atoms): 397 to 1,429 s each on 16 vCPUs (AMD EPYC, Intel Xeon)."]}